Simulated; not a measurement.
{"formula": "Sb2Te3", "space_group": "R-3m", "property": "relaxed structure and ground state", "method": {"name": "PBE+D3", "program": "dft", "in_general": "The crystal is relaxed with density functional theory in a plane-wave PAW code, using PBE+D3, with spin. That is PBE, a GGA functional, with the D3(BJ) correction for dispersion forces. DFT starts from a learned potential's guess (PET-MAD or PET-OMat) where that lies near the starting structure, and from the starting structure too where the guess goes far. A few collinear magnetic orders are tried wherever a moment survives, and the relaxation keeps the starting symmetry unless such an order lowers it. All this is at 0 K, for perfectly ordered crystals, without zero-point energy, spin–orbit coupling or a Hubbard U."}, "structure": {"cell": {"a": 4.273, "c": 29.932}, "sites": [["Sb", "6c", 0, 0, 0.3989], ["Te", "3a", 0, 0, 0], ["Te", "6c", 0, 0, 0.2105]], "relaxed_in": "PBE+D3", "starting_structure": "a measured one from the Crystallography Open Database", "before_relaxation": {"space_group": "R-3m", "cell": {"a": 4.264, "c": 30.458}, "sites": [["Sb", "6c", 0, 0, 0.3988], ["Te", "3a", 0, 0, 0], ["Te", "6c", 0, 0, 0.2128]]}}, "values": {"volume_Å3_per_atom": 31.55, "density_g_per_cm3": 6.59, "formation_energy_eV_per_atom": -0.124, "band_gap_eV": 0.0, "magnetic_order": "none"}, "measured": ["Measured at 302 K: a = 4.264 Å and c = 30.458 Å (Anderson and Krause, Acta Crystallographica B, 1974; COD 9007590). The relaxed volume is 1.3% smaller. In the measured cell, the relaxed fractional coordinates put every atom within 0.07 Å of its measured place."], "notes_on_the_results": {"notes": ["Relaxed Sb₂Te₃: space group R-3m, 5 atoms in the primitive cell, 31.55 Å³ per atom, 6.59 g/cm³", "Neighbours: Sb has 6 Te (3 at 3.00 and 3 at 3.15 Å) [SbTe₆ octahedron, angles 85 to 92°]. Te1 has 6 Sb at 3.15 Å. Te2 has 3 Sb at 3.00 Å.", "The strongest bonds, judged by their lengths, form layers, and the shortest contact between those is Te–Te at 3.60 Å.", "DFT ends in this structure both from the starting structure and from a learned potential's guess.", "Formation energy: −0.124 eV per atom, from rhombohedral Sb (space group R-3m) and trigonal Te (space group P3_121).", "Magnetism: no moments survive from a start with parallel spins.", "Band gap (PBE+D3): none, or under 0.05 eV, as the valence and conduction bands touch or nearly do. They are at most 0.02 eV apart, and the search goes no further. The density of states at the Fermi level, averaged over about 0.1 eV, is under 0.02 per eV per atom."]}, "run_times": {"this_calculation": ["PBE+D3 single point, 4 runs (5 atoms): from 3 s (256 k-points, light settings) to 10 s (64 k-points, spin-polarised) on 4 vCPUs, summing to 22 s.", "PBE+D3 relaxation, 5 runs (5 atoms): from 7 s (100 k-points, 4 steps) to 2.2 min (722 k-points, 6 steps) on 4 vCPUs (Intel Xeon), summing to 3.7 min.", "PBE+D3 single point with band energies, 4 runs (5 atoms, 392 k-points): from 6 s (bands at 27 k-points) to 11 s (bands at 156 k-points) on 4 vCPUs (Intel Xeon), summing to 30 s.", "PBE+D3 single point with band energies (5 atoms, 392 k-points, bands at 541 k-points): 7 s on 16 vCPUs (AMD EPYC).", "s-dftd3, D3 dispersion energies at several volumes (5 atoms): 1 s on 4 vCPUs (AMD EPYC).", "Together these used 20 vCPU-minutes."]}}